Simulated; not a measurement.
{"formula": "AgAlSiTe4", "space_group": "I-4", "property": "electronic permittivity and Born charges", "method": {"name": "HSE06 perturbation theory, with the ions held, on the structure from r²SCAN+rVV10", "program": "dft", "known_error": "In our tests of HSE06 on 19 crystals without moments, the electronic permittivity was typically 2% from the measured one, and at worst 35% too low."}, "notes": ["The indices and the reflectance, at normal incidence, hold well below the gap and above the vibrations, and the polarisability is by Clausius and Mossotti's relation. A single permittivity is a mean over directions, and the single index and the reflectance follow from the mean electronic permittivity. The principal indices are listed lowest first, and the birefringence is their spread.", "Tensors have x along a and y in the plane of a and b, and a Born tensor is that of the atom at its site's listed position, with a row for each direction of the field.", "The structure's stability wasn't tested in HSE06.", "The values leave out spin–orbit coupling.", "The remaining notes are on the crystal's structure and ground state.", "r²SCAN+rVV10 puts Cu's and Ag's filled d levels too high, so such a compound's gap is typically 0.6 to 1.1 eV too narrow, and can close.", "With spin–orbit coupling a gap in r²SCAN+rVV10 is usually too narrow, so it needn't be nearer the real one than the gap without."], "caution": "Some of these results are doubtful; see the notes after them.", "values": {"electronic_permittivity": 8.16, "refractive_index": 2.86, "principal_refractive_indices": [2.851, 2.851, 2.866], "birefringence": 0.015, "reflectance_below_the_gap": 0.232, "electronic_polarisability_Å3_per_formula_unit": 35.7, "electronic_permittivity_tensor": [[8.13, 0, 0], [0, 8.13, 0], [0, 0, 8.22]], "born_charges_e": [{"site": "Ag", "mean": 0.96, "tensor": [[1.09, -0.05, 0], [0.05, 1.09, 0], [0, 0, 0.72]]}, {"site": "Al", "mean": 2.49, "tensor": [[2.41, -0.5, 0], [0.5, 2.41, 0], [0, 0, 2.65]]}, {"site": "Si", "mean": 2.24, "tensor": [[2.13, 0.52, 0], [-0.52, 2.13, 0], [0, 0, 2.45]]}, {"site": "Te", "mean": -1.42, "tensor": [[-1.78, -0.13, -0.44], [-0.15, -1.04, 0.22], [-0.41, 0.49, -1.45]]}]}, "structure": {"cell": {"a": 6.102, "c": 11.409}, "sites": [["Ag", "2a", 0, 0, 0], ["Al", "2c", 0, 0.5, 0.25], ["Si", "2b", 0, 0, 0.5], ["Te", "8g", 0.2169, 0.2472, 0.6352]], "relaxed_in": "r²SCAN+rVV10", "starting_structure": "a calculated one, made by putting other elements into a structure from the Materials Project or the Crystallography Open Database and relaxing it with the learned potential PET-OMat"}, "ground_state": {"method": "r²SCAN+rVV10", "program": "dft", "energy_above_hull_meV_per_atom": 0, "magnetic_order": "none"}, "notes_on_the_results": {"notes": ["Where the gap without exact exchange is narrow or closed, as it is here, HSE06's electronic permittivity can be far off."]}, "run_times": {"this_property": ["HSE06 single point (7 atoms, 3×3×3 k-mesh): 14 s on 16 vCPUs (AMD EPYC).", "HSE06 DFPT permittivity and Born charges with their ground state (7 atoms, 3×3×3 k-mesh, 4×4×4 k-mesh for the field's response in a reduced basis, 8×8×8 k-mesh for the sum of the electric susceptibility, 2×2×2 k-mesh for the exact exchange in that response): 6.6 min on 32 vCPUs (AMD EPYC).", "Together these used 3.6 vCPU-hours."]}}